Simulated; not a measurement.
{"formula": "Ba2ZrTiO6", "space_group": "Fm-3m", "property": "core-level shift in X-ray photoemission", "of": {"line": "Zr 3d", "reference": "zirconium, in space group 194"}, "method": {"name": "r²SCAN without spin–orbit coupling, with a core electron taken out of one atom in a supercell of 80 atoms, and the valence electrons relaxed (ΔSCF). Our own script subtracts the reference crystal's result", "program": "VASP 6.6.1, with our DFT code and pydefect 0.10.1 for a charged supercell's images", "known_error": "In our tests on 16 lines of oxides with a gap, 11 shifts were 0.4 to 1.5 eV above the measured ones, by 1.1 on average, and the others, which were Ti's and those of the narrow-gap Bi₂O₂Se, were up to 0.8 below them."}, "notes": ["The hole leaves the supercell charged. The screening part includes a correction of +0.39 eV for its periodic images, with the electrons' permittivity of 5.1 that our DFT code gives in r²SCAN.", "Counted from the valence band's top, as the known error's measurements of such crystals are too, a shift tells as much of that top as of the atom's charge. Counted from the Fermi level, as most spectra are, the line would lie higher by up to that top's real distance from the conduction band. The top is r²SCAN's, whose error differs between kinds of state, so a small shift between two crystals with unlike tops may be the functional's.", "A positive shift is a higher binding energy than the reference's. The initial-state part is from the level's depth in the ground state, and the screening part is positive where the hole is screened less well than in the reference. Satellites, vibrations and surfaces are left out.", "The level's depth is from the crystal's own cell, and the screening part from two runs of the supercell with the same settings, with the hole and without. There the hole's atom is a species of its own, and the others may have softer PAW files.", "The reference was calculated at its measured structure.", "The remaining notes are on the crystal's structure and ground state.", "The gap in r²SCAN is typically 20 to 30% too narrow, by our tests."], "values": {"binding_energy_from_the_valence_band_top_eV": 179.21, "binding_energy_shift_eV": 0.41, "initial_state_part_eV": -1.56, "screening_part_eV": 1.97, "counted_from": "the valence band's top", "reference_counted_from": "the Fermi level"}, "structure": {"cell": {"a": 8.191}, "sites": [["Ba", "8c", 0.25, 0.25, 0.25], ["Zr", "4a", 0, 0, 0], ["Ti", "4b", 0.5, 0.5, 0.5], ["O", "24e", 0.2573, 0, 0]], "relaxed_in": "r²SCAN", "starting_structure": "a calculated one from the Open Quantum Materials Database"}, "ground_state": {"method": "r²SCAN", "program": "our DFT code", "energy_above_hull_meV_per_atom": 1, "magnetic_order": "none"}, "run_times": {"this_property": ["Our DFT code, r²SCAN DFPT permittivity and Born charges with their ground state (10 atoms, 5×5×5 k-mesh, further k-points of its own for the field's response): 14 s on 4 vCPUs (AMD EPYC).", "pydefect, image-charge correction: 2 s on 4 vCPUs (Intel Xeon).", "Its runs, timed or not, include those on its reference."]}}